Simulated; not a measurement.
{"formula": "Nb2Fe3Ge", "space_group": "P6_3/mmc", "property": "relaxed structure and formation energy", "method": {"name": "r²SCAN", "program": "dft", "known_error": "On magnetic metals in our tests, it missed measured formation enthalpies by 0.08 eV per atom and volumes by 2% on average. Its competing phases and elements may have used any of our builds. Put on one zero, their energies agreed within 0.13 meV per atom in nine of ten, but about one magnetic run in fifty ended in another state."}, "notes": ["A learned potential took the relaxation's first steps, and DFT finished it. No distortion of lower symmetry was looked for, except any that an order of spins or orbitals brings, so the crystal may be unstable against one.", "The hull is built from a list of measured and predicted phases of these elements, in the same method. Most of those were relaxed by a learned potential and then loosely by DFT, which in a few left the potential's cell as it was.", "In our tests the cohesive energies of 22 transition metals missed by 0.4 eV per atom on average, and a compound carries its elements' errors in proportion.", "The states at the Fermi level are averaged over about 0.1 eV.", "The formation energy is relative to bcc Nb, ferromagnetic bcc Fe and diamond Ge.", "Our list of phases has no other structure of this formula, so none was compared.", "r²SCAN puts the magnetic metals Cr, Fe and Co too low in energy beside many of their compounds, so one that has been made can seem unstable, most of all where that element is among its competing phases. In our tests, the formation energies of CoSb, Co₂P, Zr₂Co, HfCo₂, FeGe, FeSi and Cr₃Si lay about 0.1 to 0.2 eV per atom above measured ones, but those of Pt's alloys with Cr or Fe (CrPt₃, FePt, FePt₃ and Fe₃Pt) lay about as far below.", "r²SCAN can give a metal moments that are too large, or that the real one lacks, and can choose the wrong order."], "values": {"formation_energy_eV_per_atom": -0.237, "energy_above_hull_meV_per_atom": 19, "cohesive_energy_eV_per_atom": 5.36, "band_gap_eV": 0.0, "states_at_fermi_level_per_eV_per_atom": 0.81, "unenhanced_sommerfeld_coefficient_mJ_per_K2_per_mol_of_atoms": 1.9, "density_g_per_cm3": 8.5, "volume_Å3_per_atom": 13.87, "magnetic_order": "antiferromagnetic", "kind_of_order_is_decided_in_this_method": true, "net_moment_μB_per_formula_unit": 0.0, "dimensions_of_bonding": 3, "is_polar": false, "nearest_neighbours_Å": {"Fe–Fe": 2.36, "Fe–Ge": 2.5, "Nb–Ge": 2.85}, "neighbours": {"Nb": "3 Ge at 2.85 Å, 9 Fe (6 at 2.87 and 3 at 2.89 Å) and 4 Nb (3 at 2.99 and 1 at 3.04 Å)", "Fe": "4 Fe (2 at 2.36 and 2 at 2.50 Å), 2 Ge at 2.50 Å and 6 Nb (4 at 2.87 and 2 at 2.89 Å) [icosahedron]", "Ge": "6 Fe at 2.50 Å and 6 Nb at 2.85 Å [icosahedron]"}, "lowest_mixture_of_other_formulas": [{"formula": "Nb2Ge", "space_group": "Pnma", "share_of_atoms": 0.5, "formation_energy_eV_per_atom": -0.511, "structure_is_from": "Alexandria"}, {"formula": "Fe", "share_of_atoms": 0.5}], "energy_above_that_mixture_meV_per_atom": 19}, "structure": {"cell": {"a": 4.856, "c": 8.151}, "sites": [["Nb", "4f", "1/3", "2/3", 0.0634], ["Fe", "6h", 0.8286, 0.6572, 0.25], ["Ge", "2a", 0, 0, 0]], "relaxed_in": "r²SCAN", "before_relaxation": {"source": "a calculated one from the Open Quantum Materials Database", "space_group": "P6_3/mmc", "cell": {"a": 4.865, "c": 8.011}, "sites": [["Nb", "4f", "1/3", "2/3", 0.0669], ["Fe", "6h", 0.8268, 0.6536, 0.25], ["Ge", "2a", 0, 0, 0]]}}, "notes_on_the_results": {"notes": ["The relaxed crystal is itself among the listed phases, one built by analogy with a form of Nb₂Co₃Ge."]}, "run_times": {"relaxation_and_ground_state": ["The learned potential PET-OMat, first guess at the structure, which DFT may not use (12 atoms): 7 s on 4 vCPUs (AMD EPYC).", "r²SCAN single point, 7 runs (12 atoms): from 10 s (320 k-points, light settings) to 26 s (320 k-points, spin-polarised, light settings) on 4 vCPUs (AMD EPYC), summing to 2.1 min.", "r²SCAN single point, 16 runs (spin-polarised): from 9 s to 21 s (both of those: 12 atoms, 320 k-points, light settings) on 16 vCPUs (AMD EPYC), summing to 4.1 min.", "r²SCAN relaxation, 3 runs (12 atoms, 320 k-points, spin-polarised): from 15 s to 27 s (both of those: 6 steps) on 16 vCPUs (AMD EPYC), summing to 65 s.", "r²SCAN single point with band energies (12 atoms, 600 k-points, bands at 128 k-points, spin-polarised): 32 s on 16 vCPUs (AMD EPYC).", "Together these used 1.7 vCPU-hours."]}}